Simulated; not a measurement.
{"formula": "Ti5WC6", "space_group": "C2/m", "property": "Bader charges", "method": {"name": "r²SCAN, with Bader's analysis of the density", "program": "our DFT code", "known_error": "In our tests on over 100 crystals, our DFT code's and VASP's mean charges of an element differed by 0.01 e in the median, and by about 0.3 e at most, in perchlorates, where our DFT code's match a calculation with all the electrons."}, "notes": ["A Bader charge is not an oxidation state: in a salt it's usually smaller, and in an alloy it also counts how the atoms share the space.", "Our own script averages the atoms' charges, and gives any maximum of the density on a bond between two like atoms of a non-metal or metalloid to those atoms.", "Electrons between the atoms, as in an electride, count as an atom's unless the density has a maximum there.", "The values leave out spin–orbit coupling."], "values": {"mean_charges_e": {"Ti": 1.78, "W": 1.82, "C": -1.79}, "mean_basin_volumes_Å3": {"Ti": 7.8, "W": 11.1, "C": 11.9}}, "structure": {"cell": {"a": 5.297, "b": 9.177, "c": 5.298, "beta": 109.47}, "sites": [["Ti", "2a", 0, 0, 0], ["Ti", "4g", 0, 0.3316, 0], ["Ti", "4h", 0, 0.1665, 0.5], ["W", "2d", 0, 0.5, 0.5], ["C", "4i", 0.251, 0, 0.7491], ["C", "8j", 0.2491, 0.3339, 0.7487]], "relaxed_in": "r²SCAN", "starting_structure": "a calculated one from the Alexandria database"}, "ground_state": {"method": "r²SCAN", "program": "our DFT code", "energy_above_hull_meV_per_atom": 0, "magnetic_order": "none"}, "run_times": {"this_property": ["Our DFT code, r²SCAN single point with Bader charges (12 atoms, 768 k-points): 17 s on 16 vCPUs (AMD EPYC)."]}}